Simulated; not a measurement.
{"material": "amorphous Zr₅₇Ti₃₁Nb₁₂ oxide", "family": "amorphous high-κ oxides", "design": {"base": "Zr", "second": "Ti", "second_percent": 31, "third": "Nb", "third_percent": 12, "fourth": null, "fourth_percent": 0, "nitrogen": 0}, "nominal_atomic_percent": {"Nb": 3.92, "O": 67.32, "Ti": 10.13, "Zr": 18.63}, "method": "One cell of this glass, which learned potentials quenched from the melt and DFT then relaxed. One cell's values scatter about the glass's. Springs kept the hot anions from pairing. So fast a quench leaves more disorder than a real glass has, and the composition may really crystallise or unmix. VASP then calculated the cells in r²SCAN+rVV10 at one k-point, without spin. A cell counts as relaxed if no force is over 0.15 eV/Å. A learned potential proposes how the ions follow a strain or a field, and directions in which it slides are pinned. That can leave one cell's modulus a fifth too high. The moduli are Voigt's averages, an upper bound. Neighbours are counted within 1.32 times the cation's usual distance to its three nearest anions, and their means are over the cations. The mean bond length averages each kind of bond's median. The formation energy is from the elements' crystals and molecules, whose runs had their own cutoff and k-meshes, with no correction. The electrons' responses are plain r²SCAN's. The spectrum is of independent electrons on a finer mesh, with the empty bands raised by HSE06's shift. Tauc's line is fitted where α is 30,000 to 200,000 per cm, and no gap is given where it ends well below the cells' lowest transitions. The index is at 633 nm, from ε∞ in a finite field, with that spectrum's dispersion.", "check_against_measurements": {"summary": "Against measurements on dense films and bulk glasses of oxides and oxynitrides, this method's mean error, and its root-mean-square error in a change, were: density 1% low and 5% (45 cases); Young's modulus 18% low and 21% (29 cases); index 1% high and 3% (34 cases); dielectric constant κ 3% low and 37% (76 cases); Tauc gap 13% low and 23% (31 cases, and 1 with no value). Over amorphous materials of all sorts, they were 1% high and 2% for 50 bond lengths, and 1% high and 13% for 53 coordination numbers. No formation energy or thermal conductivity was compared.", "properties": {"density": {"bar": "met", "least_change_taken_as_resolved": "12%"}, "Young's modulus": {"bar": "missed, with an error in a change of 21% (23% among films), against a bar of 11% and 64% for predicting no change", "least_change_taken_as_resolved": "26%"}, "refractive index": {"bar": "missed, with an error in a change of 4.1% among films, against a bar of 3.5% and 19% for predicting no change", "least_change_taken_as_resolved": "7%"}, "dielectric constant κ": {"bar": "missed, with an error in a change of 37% (45% among films), against a bar of 15% and 90% for predicting no change", "least_change_taken_as_resolved": "57%"}, "Tauc gap": {"bar": "missed, with an error in a change of 23%, against a bar of 9% and 39% for predicting no change", "least_change_taken_as_resolved": "26%"}, "mean bond length": {"bar": "missed, with an error in a change of 2.7% among films, against a bar of 2% and 22% for predicting no change", "least_change_taken_as_resolved": "4%"}, "mean coordination number": {"bar": "missed, with an error in a change of 13% (15% among films), against a bar of 10% and 69% for predicting no change", "least_change_taken_as_resolved": "17%"}}}, "known_limit": "In the comparison with measurements, five of nine films with much La or Zr had a calculated κ of 1.6 to 1.8 times the measured one, though two of LaLuO₃ had a third too little. So a rise in κ that comes from adding either may not be real.", "atoms_in_the_cell": {"Nb": 4, "O": 68, "Ti": 10, "Zr": 19}, "density_g_per_cm3": 4.924, "youngs_modulus_gpa": 123.942, "mean_coordination": 6.152, "mean_bond_length_angstrom": 2.075, "formation_energy_ev_per_atom": -3.455, "bulk_modulus_gpa": 118.496, "shear_modulus_gpa": 46.747, "failures": [], "structure_from_the_learned_potential": {"cubic_cell_side_angstrom": 10.751, "positions_angstrom": {"Nb": [[10.126, 9.224, 7.349], [4.058, 8.457, 5.123], [9.747, 9.374, 1.571], [0.931, 1.502, 5.611]], "O": [[5.276, 0.591, 8.283], [5.483, 1.843, 6.04], [0.687, 1.536, 9.798], [3.927, 7.958, 6.903], [3.109, 5.076, 2.903], [0.804, 8.938, 0.781], [10.279, 1.3, 4.044], [6.193, 5.917, 8.16], [7.772, 5.792, 2.819], [10.487, 1.856, 7.083], [7.426, 2.74, 2.708], [8.371, 9.991, 3.031], [5.841, 6.859, 10.545], [3.069, 5.891, 8.11], [9.004, 10.482, 0.32], [4.529, 6.638, 4.451], [8.603, 9.303, 6.026], [8.841, 3.843, 4.768], [8.028, 0.88, 5.251], [10.647, 10.128, 8.933], [9.612, 2.287, 0.693], [0.001, 9.385, 3.303], [6.04, 8.544, 4.62], [2.264, 8.386, 4.464], [5.832, 10.015, 1.167], [2.365, 3.31, 8.149], [0.685, 0.418, 1.522], [2.73, 1.423, 6.268], [4.076, 9.915, 3.469], [7.621, 6.67, 5.302], [4.806, 2.088, 1.236], [4.061, 2.945, 3.74], [0.926, 6.18, 1.686], [1.924, 2.897, 1.489], [0.383, 4.5, 10.047], [5.241, 3.617, 8.793], [2.843, 7.901, 2.062], [0.73, 3.3, 5.258], [4.464, 10.202, 6.02], [6.866, 1.66, 10.505], [10.595, 6.163, 4.143], [5.47, 4.497, 1.657], [8.786, 7.865, 1.289], [0.146, 10.352, 5.884], [0.881, 7.28, 9.633], [7.453, 4.284, 0.1], [6.075, 7.63, 2.25], [9.063, 3.182, 9.093], [8.223, 0.336, 8.177], [4.85, 9.295, 9.73], [8.883, 7.928, 8.337], [2.623, 9.932, 8.396], [7.615, 3.045, 6.853], [0.404, 4.97, 7.336], [0.33, 7.746, 7.095], [5.949, 0.917, 3.768], [2.387, 5.588, 5.262], [5.987, 4.646, 4.578], [2.057, 0.815, 3.868], [3.368, 7.045, 10.486], [3.881, 3.918, 6.292], [8.635, 5.363, 7.555], [9.048, 5.943, 10.334], [3.467, 4.346, 10.727], [3.3, 1.46, 9.734], [9.998, 4.204, 2.069], [6.317, 8.974, 7.459], [3.168, 10.153, 0.782]], "Ti": [[9.353, 5.093, 3.514], [9.389, 10.432, 4.603], [3.835, 3.716, 1.807], [9.536, 4.102, 0.083], [2.262, 4.841, 6.958], [1.647, 7.237, 0.502], [4.317, 9.47, 7.967], [4.075, 4.642, 4.612], [6.404, 6.567, 4.01], [6.548, 2.929, 1.18]], "Zr": [[2.008, 9.843, 2.618], [7.245, 4.084, 8.506], [5.116, 0.606, 10.492], [1.916, 3.14, 10.117], [4.042, 1.003, 4.566], [4.116, 2.281, 7.681], [7.419, 6.36, 0.877], [1.738, 10.575, 10.057], [0.21, 2.169, 2.266], [7.364, 7.272, 7.191], [6.332, 9.85, 3.063], [6.955, 2.692, 4.701], [4.482, 5.626, 9.449], [10.295, 6.326, 8.653], [9.379, 1.114, 9.623], [9.718, 3.67, 6.635], [4.594, 8.291, 0.817], [6.871, 0.096, 6.841], [1.768, 6.531, 3.528]]}}, "structure_relaxed_by_dft": {"cubic_cell_side_angstrom": 10.738, "positions_angstrom": {"Nb": [[10.118, 9.228, 7.351], [4.059, 8.442, 5.128], [9.735, 9.372, 1.568], [0.94, 1.501, 5.595]], "O": [[5.268, 0.582, 8.28], [5.485, 1.839, 6.037], [0.671, 1.546, 9.799], [3.915, 7.937, 6.908], [3.106, 5.064, 2.892], [0.801, 8.933, 0.783], [10.284, 1.292, 4.031], [6.168, 5.919, 8.134], [7.765, 5.78, 2.8], [10.487, 1.851, 7.077], [7.422, 2.752, 2.701], [8.364, 9.982, 3.031], [5.826, 6.859, 10.539], [3.045, 5.877, 8.099], [8.97, 10.477, 0.33], [4.524, 6.628, 4.439], [8.597, 9.269, 6.004], [8.84, 3.82, 4.776], [8.041, 0.876, 5.25], [10.624, 10.122, 8.945], [9.59, 2.298, 0.691], [0.012, 9.367, 3.303], [6.05, 8.526, 4.645], [2.265, 8.379, 4.464], [5.822, 10.01, 1.166], [2.343, 3.29, 8.118], [0.669, 0.417, 1.51], [2.744, 1.417, 6.248], [4.091, 9.885, 3.469], [7.618, 6.624, 5.284], [4.808, 2.084, 1.237], [4.05, 2.937, 3.728], [0.907, 6.176, 1.69], [1.938, 2.88, 1.481], [0.385, 4.508, 10.035], [5.231, 3.613, 8.786], [2.835, 7.884, 2.059], [0.746, 3.299, 5.25], [4.479, 10.179, 6.016], [6.868, 1.666, 10.482], [10.583, 6.141, 4.152], [5.472, 4.495, 1.639], [8.784, 7.856, 1.276], [0.145, 10.345, 5.887], [0.865, 7.296, 9.635], [7.449, 4.283, 0.087], [6.064, 7.631, 2.261], [9.066, 3.187, 9.065], [8.225, 0.319, 8.143], [4.834, 9.287, 9.722], [8.873, 7.931, 8.33], [2.612, 9.929, 8.391], [7.597, 3.049, 6.852], [0.401, 4.964, 7.324], [0.337, 7.752, 7.096], [5.965, 0.91, 3.775], [2.382, 5.584, 5.252], [5.971, 4.626, 4.541], [2.066, 0.814, 3.857], [3.353, 7.045, 10.465], [3.881, 3.917, 6.282], [8.621, 5.37, 7.554], [9.035, 5.936, 10.315], [3.458, 4.348, 10.714], [3.29, 1.466, 9.727], [10.004, 4.194, 2.087], [6.31, 8.954, 7.459], [3.161, 10.143, 0.793]], "Ti": [[9.332, 5.079, 3.524], [9.377, 10.406, 4.602], [3.823, 3.704, 1.793], [9.531, 4.101, 0.083], [2.254, 4.829, 6.938], [1.64, 7.228, 0.504], [4.298, 9.455, 7.961], [4.07, 4.637, 4.595], [6.398, 6.551, 3.995], [6.543, 2.931, 1.176]], "Zr": [[2.012, 9.838, 2.624], [7.228, 4.093, 8.508], [5.111, 0.603, 10.474], [1.914, 3.138, 10.085], [4.054, 1.007, 4.555], [4.114, 2.28, 7.669], [7.414, 6.357, 0.868], [1.713, 10.569, 10.057], [0.21, 2.179, 2.266], [7.362, 7.262, 7.17], [6.324, 9.824, 3.065], [6.96, 2.68, 4.707], [4.471, 5.638, 9.433], [10.287, 6.328, 8.638], [9.342, 1.112, 9.618], [9.7, 3.658, 6.654], [4.579, 8.289, 0.821], [6.852, 0.08, 6.821], [1.763, 6.528, 3.527]]}}, "run_times": ["melt and quench on the learned potential PET-MAD-S 1.6 (with VASP's single points, to correct its pressure), 6 runs (98 to 101 atoms): 2,996 to 5,809 s each on 4 vCPUs (AMD EPYC, Intel Xeon).", "r²SCAN+rVV10 relaxation in VASP, 6 runs (98 to 101 atoms): 485 to 1,724 s each on 16 vCPUs (AMD EPYC, Intel Xeon).", "r²SCAN response to a field in VASP, 4 runs (98 to 101 atoms): 1,988 to 2,837 s each on 16 vCPUs (AMD EPYC).", "r²SCAN+rVV10 force constants in VASP, 4 runs (98 to 101 atoms): 619 to 797 s each on 16 vCPUs (AMD EPYC).", "r²SCAN+rVV10 elastic constants in VASP, 5 runs (98 to 101 atoms): 817 to 2,088 s each on 16 vCPUs (AMD EPYC, Intel Xeon).", "HSE06 levels in VASP, 4 runs (98 to 101 atoms): 254 to 432 s each on 16 vCPUs (AMD EPYC, Intel Xeon).", "r²SCAN optical spectrum in VASP, 4 runs (98 to 101 atoms): 514 to 1,317 s each on 16 vCPUs (AMD EPYC).", "r²SCAN+rVV10 elastic constants in VASP, with no result: 1,361 s on 16 vCPUs (AMD EPYC)."]}